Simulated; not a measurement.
{"formula": "LaY2Ga", "space_group": "P4/mmm", "property": "magnetic ground state among collinear orders", "method": {"name": "r²SCAN", "program": "dft", "known_error": "On metals with no moment on V to Ni or in an f shell in our tests, it told rightly whether a magnet has a net moment or is an antiferromagnet in 4 of 7, gave moments to 7 of 18 that have no magnetic order, and made weak magnets' moments several times too large. Its competing phases and elements may have used any of our builds. Put on one zero, their energies agreed within 0.13 meV per atom in nine of ten, but about one magnetic run in fifty ended in another state."}, "notes": ["The moments are spins alone, and a site's is that within a sphere whose radius is about 0.4 of its atom's shortest bond.", "r²SCAN can give a metal moments that are too large, or that the real one lacks, and can choose the wrong order."], "caution": "Some of these results are doubtful; see the notes after them.", "structure": {"cell": {"a": 3.682, "c": 8.541}, "sites": [["La", "1a", 0, 0, 0], ["Y", "2h", 0.5, 0.5, 0.2999], ["Ga", "1b", 0, 0, 0.5]], "relaxed_in": "r²SCAN", "starting_structure": "a calculated one from the Alexandria database"}, "values": {"magnetic_order": "antiferromagnetic", "kind_of_order_is_decided_in_this_method": true, "net_moment_μB_per_formula_unit": 0.0, "site_moments_μB": {"Y": [0.35, -0.35], "Ga": [0.04, -0.04]}, "list_of_orders": [{"order": "the ground state's order (spins opposed in none of the Y–Y pairs at 3.42 Å and all at 5.12 Å)", "energy_meV_per_magnetic_atom": -75}, {"order": "spins opposed in all of the Y–Y pairs at 3.42 Å and all at 5.12 Å", "energy_meV_per_magnetic_atom": -65}, {"order": "no moments", "energy_meV_per_magnetic_atom": 0}]}, "ground_state": {"method": "r²SCAN", "program": "dft", "energy_above_hull_meV_per_atom": 73}, "notes_on_the_results": {"notes": ["By their coarse meshes of k-points, the list's energies can be several meV off.", "Spins are parallel out to 5.02 Å, and opposed in all of the Y–Y pairs at 5.12 Å and in none at 5.21 Å. The spins form (001) layers 3.4 to 5.1 Å apart, two up and two down.", "This is the lowest state found from 21 collinear starts. The list's distances and energies, per Y, are from rougher runs with fewer k-points, on one structure close to the final one. With the two compared states relaxed and with the full k-points, this state lies 37 meV per Y below the state without moments."]}}